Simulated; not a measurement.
{"formula": "NiCoMnF6", "space_group": "P4_2nm", "property": "band gap and magnetic moments under pressure", "method": {"name": "r²SCAN+U (U = 2.4 eV on Ni, 2.3 eV on Co and 1.7 eV on Mn), from cells of slightly less and more volume with the shape and atoms relaxed, at 0 K", "program": "dft", "known_error": "In our tests of r²SCAN on nine mostly stiff crystals without moments, the gap's dE/d ln V was on average 1.0 eV from the measured one and its dE/dP 7 meV per GPa, though a soft crystal's error per GPa can be many times that, and those tests say nothing of a magnet's slopes."}, "notes": ["The remaining notes are on the crystal's structure and ground state.", "In our tests on five chlorides and bromides, the gap in r²SCAN with a U was up to 1.5 eV too narrow. We have tested no fluoride, whose gap may be several eV too narrow.", "r²SCAN+U can choose the wrong magnetic order, or give one to a crystal that really has none."], "structure": {"cell": {"a": 4.753, "c": 9.537}, "sites": [["Ni", "2a", 0, 0, 0], ["Co", "2a", 0, 0, 0.334], ["Mn", "2a", 0, 0, 0.6665], ["F", "4c", 0.1892, 0.1892, 0.1642], ["F", "4c", 0.1987, 0.1987, 0.8402], ["F", "4c", 0.202, 0.202, 0.4963]], "relaxed_in": "r²SCAN+U (U = 2.4 eV on Ni, 2.3 eV on Co and 1.7 eV on Mn)", "starting_structure": "a calculated one from the Alexandria database"}, "values": {"gap_slope_with_pressure_meV_per_GPa": -35.3, "gap_slope_with_log_volume_eV": 3.91, "least_direct_gap_slope_with_log_volume_eV": 3.89, "log_moment_slope_with_log_volume": 0.06, "hydrostatic_bulk_modulus_GPa": 111}, "ground_state": {"method": "r²SCAN+U", "program": "dft", "energy_above_hull_meV_per_atom": 3, "band_gap_eV": 3.45, "magnetic_order": "antiferromagnetic"}, "notes_on_the_results": {"notes": ["With 2% less and more volume (steps of 0.02 in ln V), and the shape and atoms relaxed, in the same magnetic order, the pressure changes by +2.32 and −2.11 GPa, which is a bulk modulus of 111 GPa. Each 1% of volume changes a by 0.40% and c by 0.20%.", "The r²SCAN+U gap changes by −78 meV when squeezed and by +78 meV when stretched, so dE/d ln V is 3.91 eV and dE/dP is −35.3 meV per GPa.", "The gap stays direct, so the least direct gap has nearly the same slope.", "The integral of the spin density's size, which is 1.08 μB per atom, changes by −0.12% when squeezed and by +0.12% when stretched, so d ln m/d ln V is 0.06."]}, "run_times": {"this_property": ["r²SCAN+U relaxation in a fixed cell, 5 runs (18 atoms, 192 k-points, spin-polarised): from 24 s (1 step) to 58 s (4 steps) on 16 vCPUs (AMD EPYC), summing to 3.6 min.", "r²SCAN+U single point with band energies, 3 runs (18 atoms, 192 k-points, bands at 44 k-points, spin-polarised): 29 to 33 s each on 16 vCPUs (AMD EPYC), summing to 94 s.", "Together these used 83 vCPU-minutes."]}}